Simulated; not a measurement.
{"formula": "V5S4", "space_group": "I4/m", "property": "Raman spectrum", "method": {"name": "harmonic modes at Γ, from force constants by displacements in r²SCAN", "program": "The DFT code, with our own scripts for the modes and their symmetries", "known_error": "In our tests on 8 metals, half of 23 measured Raman lines were met within 2.1%, but three were 13 to 15% off."}, "notes": ["Only a few kinds of bond are examined in naming a mode's motion, so it may also stretch others.", "The lines' areas aren't calculated.", "Scattering by magnons is left out.", "The k-points can move a metal's low modes far: in our tests a denser mesh raised one by half in one metal, and made a large imaginary one real in another.", "Wavevectors q are in the reciprocal axes of the conventional cell.", "The remaining notes are on the crystal's structure and ground state.", "r²SCAN can give a metal moments that are too large, or that the real one lacks, and can choose the wrong order."], "caution": "Some of these results are doubtful; see the notes after them.", "structure": {"cell": {"a": 9.061, "c": 3.248}, "sites": [["V", "2a", 0, 0, 0], ["V", "8h", 0.3017, 0.3799, 0], ["S", "8h", 0.0641, 0.2697, 0]], "relaxed_in": "r²SCAN", "starting_structure": "a measured one from the Crystallography Open Database"}, "values": {"lines_allowed_by_symmetry": 10, "strongest_line_cm-1": null, "strongest_line_percent_of_area": null, "strongest_line_efficiency_1e-9_per_cm_per_sr": null, "total_efficiency_1e-9_per_cm_per_sr": null, "lines": [{"frequency_cm-1": 163, "symmetry": "Ag", "kinetic_energy_and_motion": "V 74%, S 26%"}, {"frequency_cm-1": 184, "symmetry": "Bg", "kinetic_energy_and_motion": "V 57%, S 43%"}, {"frequency_cm-1": 190, "symmetry": "Eg", "kinetic_energy_and_motion": "V 60%, S 40%"}, {"frequency_cm-1": 229, "symmetry": "Bg", "kinetic_energy_and_motion": "V 84%, S 16%"}, {"frequency_cm-1": 261, "symmetry": "Ag", "kinetic_energy_and_motion": "V 93%"}, {"frequency_cm-1": 299, "symmetry": "Ag", "kinetic_energy_and_motion": "S 86%; stretches V–S"}, {"frequency_cm-1": 300, "symmetry": "Eg", "kinetic_energy_and_motion": "S 60%, V 40%; stretches V–S"}, {"frequency_cm-1": 310, "symmetry": "Bg", "kinetic_energy_and_motion": "S 72%, V 28%"}, {"frequency_cm-1": 366, "symmetry": "Ag", "kinetic_energy_and_motion": "S 81%, V 19%; stretches V–S"}, {"frequency_cm-1": 388, "symmetry": "Bg", "kinetic_energy_and_motion": "S 69%, V 31%; stretches V–S"}], "optical_modes_by_where_symmetry_allows_them": {"Raman": "4Ag + 4Bg + 2Eg", "infrared": "2Au + 4Eu", "neither Raman nor infrared": "2Bu"}}, "ground_state": {"method": "r²SCAN", "program": "dft", "energy_above_hull_meV_per_atom": 96, "magnetic_order": "antiferromagnetic"}, "notes_on_the_results": {"notes": ["In r²SCAN the crystal has no gap, so any laser would be in resonance.", "Its harmonic spectrum, by frozen waves, has a mode of 44i cm⁻¹ at q = (0, 0, 1/4), so the crystal may distort at 0 K, and all of this is for the undistorted structure. r²SCAN can invent an imaginary mode in a magnetic metal: in our test it gave a stable ferromagnet (hcp Co) a large one, in two programs."]}, "run_times": {"this_property": ["r²SCAN finite-difference Γ-point phonons with their ground state (18 atoms, 324 k-points, spin-polarised): 26 min on 16 vCPUs (AMD EPYC)."]}}